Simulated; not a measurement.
{"formula": "Zn2SeS", "space_group": "R3m", "property": "point defect", "of": {"defect": "Se vacancy"}, "method": {"name": "r²SCAN supercell at one k-point, searched from several starting structures in PBEsol, corrected for its size, and set against HSE06's band edges", "program": "VASP 6.6.1, with our DFT code for the band edges and the permittivity, and pydefect 0.10.1 for the correction", "known_error": "Seven anion vacancies' levels were 0.6 eV from measured ones on average; formation energies were 0.5 eV off for Schottky and Frenkel pairs, nearly all in halides, and a like calculation of neutral oxygen vacancies was 0.8 eV off."}, "notes": ["Charges from +2 to −4 were calculated, in a supercell of 48 atoms whose images lie 10.3 Å apart. There, at one mean-value k-point, away from Γ, VASP relaxed 19 defect structures with PBEsol, and then, with r²SCAN, the best at each charge that the defect held. A relaxation stops, often at its first step in the second functional, once it is predicted to gain under 4 meV more in the first or 8 meV in the second, and that gain is counted. One that runs out of steps may have up to 50 meV left. The size correction (after Kumagai and Oba) uses a static permittivity of 9.0 to 9.1 by axis.", "The remaining notes are on the crystal's structure and ground state.", "The gap in r²SCAN is typically 20 to 30% too narrow, by our tests."], "caution": "Some of these results are doubtful; see the notes after them.", "structure": {"cell": {"a": 3.908, "c": 19.163}, "sites": [["Zn", "3a", 0, 0, 0], ["Zn", "3a", 0, 0, 0.4926], ["Se", "3a", 0, 0, 0.6207], ["S", "3a", 0, 0, 0.1216]], "relaxed_in": "r²SCAN", "starting_structure": "a calculated one from the Materials Project"}, "values": {"host_band_gap_eV": 2.61, "stable_charges": [2, 0, -2], "transition_levels": [{"charges": "+2/0", "above_valence_band_eV": 1.21, "below_conduction_band_eV": 1.41}, {"charges": "0/-2", "above_valence_band_eV": 2.41, "below_conduction_band_eV": 0.2}], "formation_energy_with_fermi_level_at_valence_band_top_eV": {"+2": -0.42, "+1": 1.25, "0": 1.99, "-1": 4.54, "-2": 6.81}, "formation_energy_with_fermi_level_in_mid_gap_eV": 1.99, "growth_for_these_energies": {"favours_the_defect": "most", "chemical_potentials_from_elements_at_0_K_eV": {"Se": -1.7}, "in_equilibrium_with": ["the phases into which the crystal would decompose, in its place", "elemental Zn", "solid ZnS from the Materials Project"]}, "opposite_growth": {"chemical_potentials_from_elements_at_0_K_eV": {"Se": 0.0}, "in_equilibrium_with": ["the phases into which the crystal would decompose, in its place", "elemental Se"], "adds_to_formation_energy_eV": 1.7}, "capture_of_a_carrier": {"charge_before": 1, "captures": "hole", "zero_phonon_line_eV": 1.67, "relaxation_energy_eV": 1.27, "mean_phonon_energy_meV": 14, "huang_rhys_factor": 88.4, "classical_barrier_to_nonradiative_capture_eV": 0.03, "emission_peak_if_radiative_eV": null, "emission_width_at_300_K_eV": null}}, "ground_state": {"method": "r²SCAN", "program": "our DFT code", "energy_above_hull_meV_per_atom": 13, "magnetic_order": "none"}, "notes_on_the_results": {"notes": ["Aligned by the mean electrostatic potential, HSE06's valence-band top lies 0.36 eV below r²SCAN's, and its conduction-band bottom 0.22 eV above r²SCAN's, whose gap is 2.03 eV with the supercell's settings. Unless it is said below, a deep level stays put while those edges move, so its depth changes by that edge's shift.", "The level (+2/0) takes more than one electron at once (negative U), and there the charge +1 lies 0.47 eV higher. The level (0/−2) takes more than one electron at once (negative U), and there the charge −1 lies 0.14 eV higher.", "At a charge of +2, its 4 nearest Zn (at first 2.42 to 2.45 Å away) move about 0.5 Å outwards. At a charge of 0, its 4 nearest Zn (at first 2.42 to 2.45 Å away) move by up to 0.5 Å outwards and 0.6 Å inwards. At a charge of −2, one Zn atom nearby moves 1.0 Å towards the site, and then has 1 Zn at 2.43 Å and 2 Se at 2.56 to 2.60 Å, while 3 other Zn atoms move 0.6 to 0.8 Å.", "These energies put the crystal 13 meV per atom above its competing phases of other formulas, which is within the functional's error, so it is taken as level with them, which narrows the chemical potentials' range or fixes them.", "At a charge of +1 the defect can capture a hole from the valence-band top, which frees 1.67 eV. The atoms then move, by 8.5 amu^½ Å in mass-weighted distance, and give 1.27 eV to phonons, so the emission peaks at 0.40 eV. Of that relaxation, 0.14 eV is the correction for the cell's size, mostly for the ions' polarisation beyond it. The motion and its forces are only those within the cell. By the forces that set off that motion, the phonons' mean energy is 14 meV, and so the Huang–Rhys factor is 88. That makes the band 0.32 eV wide at half its height in the cold, and 0.61 eV at 300 K. The two states' parabolas cross 0.03 eV up, which is the classical barrier to capture without light. Any error in HSE06's gap passes into these energies. This capture is at the level (+2/+1), 1.67 eV above the valence-band top and 0.94 eV below the conduction-band bottom. That isn't among the levels above, since the state at a charge of +1 misses being stable by 0.47 eV where it comes nearest. In that state, with one unpaired electron and 43% of the atoms' spin on two Zn, its 4 nearest Zn (at first 2.42 to 2.45 Å away) move by up to 0.4 Å outwards and 0.2 Å inwards. Stiff modes rule the phonons' mean energy, so the Huang–Rhys factor is a lower bound. By these energies so much of what the capture frees goes to phonons that it would hardly give light, so its peak and width are only for information. In our tests in GaN, this method's emission peaks were 0.15 to 0.9 eV too low.", "That near the conduction-band bottom, and at so high a charge, (0/−2) may not lie in the gap at all, given the error of the correction for the cell's size.", "With the Fermi level at the valence-band top, the formation energy is 10.54 eV at a charge of −3 and 14.06 eV at −4. By these runs those charges are never stable, and in a larger cell the defect may not keep them.", "With the Fermi level less than 0.21 eV above the valence-band top its energy is below zero, so it would form until it had pushed the Fermi level back.", "The level (0/−2) lies inside r²SCAN's own conduction band, and would leave the gap if it moved with that edge to HSE06's. Only the nearest neighbours are listed, so longer bonds may be left out. HSE06 often makes so wide a gap too narrow, by a few tenths of an eV or, in the widest, by over 2 eV, so levels may lie further from one edge or both than is given, and one just inside the true gap may be missed. The edges' error also passes into the formation energies of charged states, and of those with a shallow or localised carrier.", "Another form of this crystal is 3 meV per atom lower, so this one may be unstable to a distortion that this supercell can't hold."]}, "run_times": {"this_property": ["Our DFT code, r²SCAN single point (4 atoms, 108 k-points): 5 s on 4 vCPUs (AMD EPYC).", "Our DFT code, HSE06 single point (4 atoms, 108 k-points): 12 s on 16 vCPUs (AMD EPYC).", "Our DFT code, r²SCAN single point with band energies (4 atoms, 256 k-points, bands at 4 k-points): 6 s on 4 vCPUs (AMD EPYC).", "Our DFT code, r²SCAN DFPT Γ-point phonons, permittivity and Born charges with their ground state (4 atoms, 196 k-points, further k-points of its own for the field's response): 41 s on 4 vCPUs (AMD EPYC).", "pydefect, finite-size charge corrections, 24 runs: 2 to 3 s each on 4 vCPUs (AMD EPYC), summing to 53 s.", "Its runs, timed or not, include those on the perfect crystal, and any on an element, but not those behind its hull of competing phases."]}}